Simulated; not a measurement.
{"formula": "Sc3CuZn2", "space_group": "P4/mmm", "property": "relaxed structure and formation energy", "method": {"name": "r²SCAN", "program": "dft", "known_error": "On alloys and other crystals with few anions or none in our tests, it missed measured formation enthalpies by 0.05 eV per atom and volumes by 1.5% on average. Its competing phases and elements may have used any of our builds. Put on one zero, their energies agreed within 0.13 meV per atom in nine of ten, but about one magnetic run in fifty ended in another state."}, "notes": ["A learned potential took the relaxation's first steps, and DFT finished it. No distortion of lower symmetry was looked for, except any that an order of spins or orbitals brings, so the crystal may be unstable against one.", "The hull is built from a list of measured and predicted phases of these elements, in the same method. Most of those were relaxed by a learned potential and then loosely by DFT, which in a few left the potential's cell as it was.", "In our tests the cohesive energies of 22 transition metals missed by 0.4 eV per atom on average, and a compound carries its elements' errors in proportion.", "The states at the Fermi level are averaged over about 0.1 eV.", "A label such as Sc1 counts that element's sites, in the structure's order.", "The formation energy is relative to hcp Sc (ferromagnetic in r²SCAN, unlike the real metal; the moments lower that metal by about 40 meV per Sc atom), fcc Cu and hcp Zn.", "Our list of phases has no other structure of this formula, so none was compared."], "values": {"formation_energy_eV_per_atom": -0.36, "energy_above_hull_meV_per_atom": 2, "cohesive_energy_eV_per_atom": 3.51, "band_gap_eV": 0.0, "states_at_fermi_level_per_eV_per_atom": 0.67, "unenhanced_sommerfeld_coefficient_mJ_per_K2_per_mol_of_atoms": 1.58, "density_g_per_cm3": 5.07, "volume_Å3_per_atom": 17.96, "magnetic_order": "none", "dimensions_of_bonding": 3, "is_polar": false, "nearest_neighbours_Å": {"Sc–Cu": 2.82, "Sc–Zn": 2.87}, "neighbours": {"Sc1": "8 Zn at 2.87 Å and 6 Sc (4 at 3.29 and 2 at 3.38 Å)", "Sc2": "4 Cu at 2.82 Å, 4 Zn at 2.89 Å and 6 Sc (1 at 3.17, 4 at 3.29 and 1 at 3.38 Å)", "Cu": "8 Sc at 2.82 Å, 4 Cu at 3.29 Å and 2 Zn at 3.30 Å", "Zn": "8 Sc (4 at 2.87 and 4 at 2.89 Å), 5 Zn (4 at 3.29 and 1 at 3.34 Å) and 1 Cu at 3.30 Å"}, "lowest_mixture_of_other_formulas": [{"formula": "ScZn", "space_group": "Pm-3m", "share_of_atoms": 0.667, "formation_energy_eV_per_atom": -0.407, "structure_is_from": "the Materials Project"}, {"formula": "ScCu", "space_group": "Pm-3m", "share_of_atoms": 0.333, "formation_energy_eV_per_atom": -0.27, "structure_is_from": "the Materials Project"}], "energy_above_that_mixture_meV_per_atom": 2}, "structure": {"cell": {"a": 3.293, "c": 9.939}, "sites": [["Sc", "1a", 0, 0, 0], ["Sc", "2g", 0, 0, 0.3403], ["Cu", "1d", 0.5, 0.5, 0.5], ["Zn", "2h", 0.5, 0.5, 0.1681]], "relaxed_in": "r²SCAN", "before_relaxation": {"source": "a calculated one from the Alexandria database", "space_group": "P4/mmm", "cell": {"a": 3.327, "c": 9.943}, "sites": [["Sc", "1a", 0, 0, 0], ["Sc", "2g", 0, 0, 0.3397], ["Cu", "1d", 0.5, 0.5, 0.5], ["Zn", "2h", 0.5, 0.5, 0.1675]]}}, "notes_on_the_results": {"notes": ["The relaxed crystal is itself among the listed phases, one from Alexandria.", "No lower state came from starting with parallel or opposed spins."]}, "run_times": {"relaxation_and_ground_state": ["The learned potential PET-MAD, first guess at the structure, which DFT may not use (6 atoms): 13 s on 4 vCPUs (AMD EPYC).", "r²SCAN single point, 10 runs: from 7 s (6 atoms, 392 k-points, light settings) to 24 s (12 atoms, 196 k-points, spin-polarised, light settings) on 4 vCPUs (AMD EPYC), summing to 2.0 min.", "r²SCAN single point (12 atoms, 200 k-points, spin-polarised, light settings): 11 s on 16 vCPUs (AMD EPYC).", "r²SCAN relaxation (6 atoms, 384 k-points, 5 steps): 13 s on 4 vCPUs (AMD EPYC).", "r²SCAN relaxation (6 atoms, 864 k-points, 5 steps): 12 s on 16 vCPUs (AMD EPYC).", "r²SCAN single point with band energies (6 atoms, 392 k-points, bands at 205 k-points): 19 s on 4 vCPUs (AMD EPYC).", "Together these used 17 vCPU-minutes."]}}